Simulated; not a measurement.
{"formula": "ZrAs2", "space_group": "Pnma", "property": "electric field gradients and quadrupole couplings", "method": {"name": "r²SCAN", "program": "dft", "known_error": "In our tests on 74 crystals, 83 quadrupole couplings of various elements lay typically 10% from the measured ones, and within 25% four times in five, though small ones can be far off."}, "notes": ["The gradients are for atoms at rest. Vzz is the tensor's principal value of largest size. A coupling is the size of eQVzz/h, for the isotope's tabulated quadrupole moment Q (Stone, IAEA, INDC(NDS)-0833, 2021). A site's number counts its element's sites in the structure's order."], "caution": "Some of these results are doubtful; see the notes after them.", "structure": {"cell": {"a": 6.831, "b": 3.714, "c": 9.087}, "sites": [["Zr", "4c", 0.225, 0.25, 0.1612], ["As", "4c", 0.0844, 0.25, 0.8514], ["As", "4c", 0.1179, 0.25, 0.458]], "relaxed_in": "r²SCAN", "starting_structure": "a measured one from the Crystallography Open Database"}, "values": {"sites": {"Zr": {"Vzz_1e21_V_per_m2": -1.84, "asymmetry": 0.66, "isotope": "91Zr", "quadrupole_coupling_size_MHz": 7.83, "highest_NQR_line_MHz": 2.19}, "As1": {"Vzz_1e21_V_per_m2": -4.19, "asymmetry": 0.88, "Vzz_axis": "at 73° to its shortest bond (to Zr)", "isotope": "75As", "quadrupole_coupling_size_MHz": 31.5, "highest_NQR_line_MHz": 17.7}, "As2": {"Vzz_1e21_V_per_m2": -22.9, "asymmetry": 0.02, "Vzz_axis": "at 88° to its shortest bond (to As)", "isotope": "75As", "quadrupole_coupling_size_MHz": 172, "highest_NQR_line_MHz": 86.0}}}, "ground_state": {"method": "r²SCAN", "program": "dft", "energy_above_hull_meV_per_atom": 0, "magnetic_order": "none"}, "notes_on_the_results": {"notes": ["By Löwdin's projections, As1's p orbital along the axis of Vzz holds 1.30 electrons, and the two across it 1.22 each on average; As2's p orbital along the axis of Vzz holds 1.36 electrons, and the two across it 1.02 each on average. These counts move charge from anions to cations, so they compare only between sites with like neighbours, and to about 0.03 electron. In our tests such counts followed large changes of a gradient, but not always those of about 10%.", "At Zr, a coarser mesh of k-points may change the gradient by up to a quarter, or by 0.04 × 10²¹ V/m² where it is small.", "Where the asymmetry is near 1, Vzz's sign and axis say little.", "The remaining notes are on the crystal's structure and ground state.", "Learned potentials relaxed some other structures of this formula and put them higher, and DFT didn't calculate them, so one may still be lower."]}, "run_times": {"this_property": ["r²SCAN single point with electric field gradients, 2 runs (12 atoms): 9 s (396 k-points) and 19 s (840 k-points) on 16 vCPUs (AMD EPYC).", "r²SCAN single point (12 atoms, 396 k-points): 11 s on 16 vCPUs (AMD EPYC).", "Together these used 10 vCPU-minutes."]}}